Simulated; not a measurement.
{"formula": "C2H18MgN2O12S2", "space_group": "P-1", "property": "band gap", "method": {"name": "HSE06, without phonons or spin–orbit coupling, but for the values that name the coupling", "program": "dft", "known_error": "In our tests on crystals of molecules or rare-gas atoms, HSE06's gap was 2 to 4.6 eV narrower than our G₀W₀'s and 3.8 narrower than one measured band gap, though 0.3 above one edge of absorption."}, "notes": ["Coordinates of k are in the reciprocal axes of the conventional cell."], "values": {"band_gap_eV": 7.54, "gap_type": "indirect", "valence_top_at": "zone-boundary point k = (0.5, 0.5, 0.5)", "conduction_bottom_at": "Γ", "least_direct_gap_eV": 7.64, "least_direct_gap_at": "Γ", "band_gap_with_spin_orbit_eV": 7.54}, "structure": {"cell": {"a": 6.748, "b": 6.918, "c": 7.157, "alpha": 75.53, "beta": 71.14, "gamma": 79.52}, "sites": [["N", "2i", 0.3133, 0.4935, 0.7592], ["H", "2i", 0.0446, 0.7504, 0.345], ["H", "2i", 0.1723, 0.6252, 0.1824], ["H", "2i", 0.1925, 0.5927, 0.7177], ["H", "2i", 0.2465, 0.9602, 0.6251], ["H", "2i", 0.2497, 0.3762, 0.8732], ["H", "2i", 0.3667, 0.3297, 0.5351], ["H", "2i", 0.403, 0.9492, 0.7447], ["H", "2i", 0.3972, 0.5653, 0.8134], ["H", "2i", 0.4186, 0.6898, 0.3678], ["Mg", "1a", 0, 0, 0], ["C", "2i", 0.4565, 0.4136, 0.5836], ["S", "2i", 0.2078, 0.2177, 0.2521], ["O", "2i", -0.0016, 0.7373, 0.6018], ["O", "2i", 0.0755, 0.7476, 0.2019], ["O", "2i", 0.1708, 0.1747, 0.0724], ["O", "2i", 0.2557, 0.9328, 0.7631], ["O", "2i", 0.3282, 0.3944, 0.1804], ["O", "2i", 0.329, 0.0431, 0.3465]], "relaxed_in": "r²SCAN+rVV10", "starting_structure": "a measured one from the Crystallography Open Database"}, "ground_state": {"method": "r²SCAN+rVV10", "program": "dft", "energy_above_hull_meV_per_atom": 41, "band_gap_eV": 6.21, "magnetic_order": "none"}, "notes_on_the_results": {"notes": ["Spin–orbit coupling doesn't change the gap in r²SCAN on this structure, and so is taken not to change HSE06's."]}, "run_times": {"this_property": ["HSE06 single point with band energies (37 atoms, 3×3×3 k-mesh, bands at 7 k-points): 25 s on 16 vCPUs (AMD EPYC).", "r²SCAN single point, 2 runs (37 atoms): 6 s (36 k-points) and 13 s (150 k-points) on 16 vCPUs (AMD EPYC).", "r²SCAN single point with band energies, 2 runs (37 atoms, 36 k-points): 6 s (bands at 29 k-points) and 9 s (bands at 124 k-points) on 16 vCPUs (AMD EPYC).", "r²SCAN+SOC single point with band energies (37 atoms, 36 k-points, with a search for the band edges over many further k-points): 15 s on 16 vCPUs (AMD EPYC).", "Together these used 20 vCPU-minutes.", "Of these, the runs added for a study of the band edges with spin–orbit coupling (methods run: r²SCAN, r²SCAN+SOC) used 13 vCPU-minutes.", "A calculation may also rest on runs that weren't added for it."]}}